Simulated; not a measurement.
{"step": "Ru(EtCp)2* → Ru(cyclo[C(CHCH3)CHCHCHCH])(EtCp)* + H*", "covered_by": "(EtCp)*, 3 in the cell, or 1.9 a nm²", "abbreviations": {"EtCp": "ethylcyclopentadienyl, C7H9"}, "face": "RuAl(100)", "about": "Part of a network of reactions for the thermal atomic layer deposition of RuAl on itself. The slab was cut from the crystal at rev-vdW-DF2's lattice (a = 2.993 Å), and is 8.8 Å thick, with its lowest 57% of atoms held and Al outermost. In rev-vdW-DF2 it had the lowest surface energy of 8 endings of 5 low-index faces that aren't polar, each in its smallest cell, at chemical potentials midway between those of the film's equilibria with its two neighbouring solids. In rev-vdW-DF2's tests of this slab with Cl, CO and an adatom, a finer k-mesh than the energies' moved an energy of adsorption by up to 0.02 eV (0.9%), a wider cell (where the site was the same) by 0.02 eV (0.9%), and more held layers by 0.02 eV (1.2%), where the percentages are of those energies' mean size.", "method": "Plane-wave PAW DFT in our DFT code. rev-vdW-DF2 made the structures and vibrations, from starts that learned potentials proposed, and r²SCAN+rVV10, optB88-vdW and RPBE are single points on those structures. optB88-vdW is close kin to rev-vdW-DF2, so their agreement shows little. RPBE has no dispersion, so it binds large fragments too weakly, to the slab and to each other. A star marks what is adsorbed. Energies are electronic, with no zero-point energy unless they say so. PET-MAD ran with D3 dispersion. The slab is Al72Ru54, with its lowest 72 atoms held, in a cell of 1.61 nm² by 30 Å, with a dipole correction. Its k-mesh is 2×2 shifted for structures and 3×3 for energies, which are extrapolated from a Gaussian smearing of 0.2 eV. Each energy had a search for lower electronic states. rev-vdW-DF2's also tested for a magnet, and the other methods have spin only where it found one. In a bond or a structure the slab's atoms are marked (s) and the layer's (l), and z is from the slab's highest atom under the layer alone. Atoms count as bonded within 1.22 times the sum of their covalent radii plus 0.1 Å, and hollows of different stacking aren't told apart. Wavenumbers are with the slab held still, so by the reduced mass the stretch of a bond to one of its atoms is too low, by up to about half where that atom is much the lighter. The layer is held still too, so the stretch of a heavy atom's bond to one of its light atoms can be several times too low. The layer's copies are spectators, and whatever the equation names is added to them. Every structure has that same count, which stay whole on the slab but are arranged anew, and its energy is taken against the layer alone, as its own search arranged it, which needn't be the lowest way. What is added can squeeze the spectators into the rest of a small cell, which can cost more than on a wide face at this coverage. Only a metal atom that is added, bare or in a complex, may bond to spectators, and not if one of its ligands is their like. Any other bond to one counts as another species, and so as another step. Whether such a layer would form, or last at a process's temperature, isn't tested here. Each reactant and product is at its lowest found, in a cell of its own with the whole layer. But Ru(EtCp)2* was sought by landing the free molecule, so a lower form may lie behind a barrier. A path may pass through such a form, and the values still count from the given one.", "the_layer_alone_in_rev-vdW-DF2": {"copies_by_their_bonds": {"C to 1 Al": 3}}, "search": "The learned potential PET-MAD began 18 scans and 40 guesses with the bonds half made, tried tops in 112 further arrangements of the spectators, and refined the lowest. Another search began from a low pose of Ru(EtCp)2* that DFT had relaxed. DFT tried only the lowest few paths, and a lower one may exist. Moves between sites, of the spectators too, are taken to be faster than the step.", "known_errors": ["Against 15 barriers of small molecules on Ru, Rh, Ir and NiAl, derived from measurements (three are those of functionals that match molecular beams, one of them RPBE), the mean absolute error was 0.41 eV (46% of the mean size) in rev-vdW-DF2, 0.50 (55%) in r²SCAN+rVV10, 0.35 (39%) in optB88-vdW and 0.16 (18%) in RPBE. On average rev-vdW-DF2 put the 7 from the gas 0.56 eV (77%) too low, the 5 splittings on the surface 0.29 eV (31%) too low and the 3 recombinations 0.28 eV (22%) too high. In rev-vdW-DF2, 29 differences between them of over 0.2 eV (0.87 on average) were 58% off, and 86% had the right sign. So rev-vdW-DF2 missed our pass mark (0.2 eV and 25%, with differences under 50% off and 85% right in sign). RPBE met it. Trends between faces are barely tested. No measured case had a halogen, a precursor or a large ligand, or was on Mo or a silicide.", "In all 26 whole reactions that were checked against tabulated enthalpies (of metal halides, carbonyls and RuO₄), all four methods put the way from the gaseous precursor to the film too far uphill, by a mean 1.6 to 1.9 eV a molecule (47% to 57% of the mean size). Their spread doesn't show this error, and how it's shared among the steps is unknown.", "That check is of clean faces. Among spectators only two values were checked, water's binding among O on Ru and CO's barrier to burning among O on Rh (with 0.44 of a layer, against the measured 0.5), and the mean absolute error was 0.18 eV (20% of the mean size) in rev-vdW-DF2, 0.33 (37%) in r²SCAN+rVV10, 0.18 (21%) in optB88-vdW and 0.27 (30%) in RPBE. These are too few for a pass.", "A lower arrangement may exist. A fragment that is no step's reactant has seldom had such a start.", "Of 161 random states and tops on covered faces, a search twice as long from another seed found one lower by over 0.1 eV for 29 (18%), by 1.12 eV at most, and only a higher one for 25. It found one for 1 of the 2 that had none.", "In 14 random cases with no spin in the narrower cells, VASP's r²SCAN+rVV10 gave the saddles' heights over their two ends within 0.008 eV of this program's on average (1.0% of their mean size), and 0.04 eV at worst."], "outcome": "The top is a saddle that was converged on DFT's forces, with a negative curvature along its mode. DFT relaxations from its two sides gave the structures before and after it. Those could stop at 0.05 eV/Å, so either may be a shelf and no true minimum.", "top_above_the_reactants_eV": {"covered": {"rev-vdW-DF2": 1.67, "r²SCAN+rVV10": 2.11, "optB88-vdW": 1.68, "RPBE": 2.62, "range": "0.95 eV, 47% of their mean size (0.44 eV without RPBE)"}, "clean": {"rev-vdW-DF2": 1.18, "r²SCAN+rVV10": 1.23, "optB88-vdW": 1.27, "RPBE": 1.53}}, "top_above_the_free_molecule_eV": {"covered": {"rev-vdW-DF2": 0.78, "r²SCAN+rVV10": 1.17, "optB88-vdW": 0.51, "RPBE": 3.12, "range": "2.61 eV, 187% of their mean size (0.66 eV without RPBE)", "signs": "agree"}, "clean": {"rev-vdW-DF2": 0.44, "r²SCAN+rVV10": 0.44, "optB88-vdW": 0.39, "RPBE": 1.82}}, "rise_of_the_top_from_the_clean_face_eV": {"rev-vdW-DF2": 0.34, "r²SCAN+rVV10": 0.73, "optB88-vdW": 0.12, "RPBE": 1.3, "range": "1.18 eV, 190% of their mean size (0.61 eV without RPBE)", "signs": "agree"}, "rates": {"about": "By transition-state theory, at kT/h over the highest in free energy of the top and the two sides, with no tunnelling, diffusion or count of equivalent paths. Where two fragments meet, a constant is per site, and is to be multiplied by both coverages. The adsorbate's atoms vibrate harmonically on a rigid slab, with imaginary modes and those under 50 cm⁻¹ raised to that, which understates the entropy of what is loosely bound. They leave out the layer's own vibrations and the entropy of its arrangements. The products apart have no energy here, so no rise to them is counted.", "°C": [200, 300, 400], "forward": {"rev-vdW-DF2_zero_point_change_to_the_top_eV": -0.18, "rev-vdW-DF2_prefactor_over_the_top_at_300_°C_per_s": "9.9e+11", "log10_rate_constant_per_s": {"rev-vdW-DF2": [-3.9, -1.1, 0.9], "r²SCAN+rVV10": [-8.6, -5.0, -2.4], "optB88-vdW": [-4.0, -1.1, 0.9], "RPBE": [-14.0, -9.4, -6.2], "range": [10.1, 8.3, 7.1], "range_without_RPBE": [4.7, 3.9, 3.3]}}, "from_the_gas": {"about": "Of an ideal gas that is trapped at every collision, and then either leaves or takes this step, on 15 sites a nm². It assumes a free way to where the path begins, which may be a ready hole in the layer, so the real chance may be orders of magnitude lower.", "collisions_per_site_and_s_at_10_Pa": [4800.0, 4300.0, 4000.0], "log10_chance_per_collision_if_the_way_in_is_free": {"rev-vdW-DF2": [-12.6, -11.3, -10.3], "r²SCAN+rVV10": [-16.8, -14.7, -13.2], "optB88-vdW": [-9.8, -8.9, -8.3], "RPBE": [-37.6, -31.9, -27.8], "range": [27.8, 23.0, 19.5], "range_without_RPBE": [7.0, 5.8, 4.9]}}}, "in_rev-vdW-DF2": {"apart": {"Ru(EtCp)2*": "it lies clear of the slab"}, "along_the_path": {"before": {"eV_against_the_top_on_the_structures_mesh": -1.36, "parting_C6–H7_Å": 1.11, "bonded": "no bond to the slab"}, "top": {"eV_against_the_top_on_the_structures_mesh": 0.0, "parting_C6–H7_Å": 1.55, "bonded": "C to 1 Al; H to 1 Al"}, "after": {"eV_against_the_top_on_the_structures_mesh": -1.53, "parting_C6–H7_Å": 2.79, "bonded": "C to 1 Al; H to 1 Ru"}}, "at_the_top": {"bonds_to_the_slab_Å": {"C6–Al(s)": [2.38], "H7–Al(s)": [1.75]}, "own_bonds_Å": {"C2–C6": 1.51, "Ru1–C9": 2.23, "C6–C9": 1.47, "Ru1–C10": 2.19, "C9–C10": 1.45, "Ru1–C12": 2.18, "C10–C12": 1.44, "Ru1–C14": 2.18, "C12–C14": 1.44, "Ru1–C16": 2.19, "C9–C16": 1.45, "C14–C16": 1.44, "C18–C22": 1.53, "Ru1–C25": 2.2, "C22–C25": 1.5, "Ru1–C26": 2.19, "C25–C26": 1.44, "Ru1–C28": 2.19, "C26–C28": 1.43, "Ru1–C30": 2.19, "C28–C30": 1.43, "Ru1–C32": 2.19, "C25–C32": 1.44, "C30–C32": 1.43}, "bader_charge_e": -0.66, "bader_charges_e": {"Ru1": 0.6, "C2": -0.0, "C6": -0.25, "C9": -0.12, "C10": -0.15, "C12": -0.13, "C14": -0.14, "C16": -0.2, "C18": 0.03, "C22": 0.07, "C25": -0.08, "C26": -0.12, "C28": -0.1, "C30": -0.1, "C32": -0.11}, "work_function_eV": {"the_layer_alone": 3.45, "with_it": 3.37}, "wavenumbers_cm-1": "1327i 29 32 50 50 63 76 86 104 138 160 166 188 198 232 236 274 325 359 375 382 390 403 444 454 466 543 569 596 603 612 630 715 765 776 781 796 801 809 813 819 840 842 867 884 891 956 967 992 1004 1009 1020 1030 1033 1041 1046 1056 1061 1078 1179 1189 1211 1215 1244 1277 1297 1328 1336 1343 1347 1358 1360 1366 1379 1420 1423 1428 1437 1441 1450 1457 1542 2905 2910 2935 2941 2952 2985 3002 3007 3013 3105 3119 3120 3128 3129 3139 3142 3147", "to_the_nearest_spectators_Å": ["H8–H(l) 1.91", "H17–H(l) 1.91", "H4–H(l) 2.06"], "structure_Å": "Ru1 0.00 0.00 4.51; C2 2.85 1.88 2.66; H3 2.87 1.92 3.76; H4 3.89 2.01 2.32; H5 2.26 2.74 2.30; C6 2.29 0.57 2.16; H7 3.08 0.48 0.83; H8 2.87 -0.30 2.52; C9 0.86 0.36 2.48; C10 -0.14 1.36 2.79; H11 0.04 2.43 2.88; C12 -1.40 0.70 2.99; H13 -2.34 1.18 3.24; C14 -1.20 -0.72 2.84; H15 -1.96 -1.49 2.91; C16 0.20 -0.92 2.53; H17 0.71 -1.87 2.38; C18 3.10 -2.37 5.32; H19 2.49 -2.58 4.42; H20 2.77 -3.06 6.11; H21 4.14 -2.60 5.07; C22 2.95 -0.91 5.75; H23 3.39 -0.25 4.99; H24 3.54 -0.74 6.67; C25 1.53 -0.49 6.01; C26 0.38 -1.35 6.18; H27 0.39 -2.44 6.10; C28 -0.76 -0.54 6.48; H29 -1.77 -0.90 6.67; C30 -0.33 0.83 6.50; H31 -0.96 1.69 6.70; C32 1.07 0.85 6.21; H33 1.69 1.75 6.16; Al(s) 1.60 0.44 -0.11; H(l) 4.10 -1.73 2.76; H(l) -0.01 -3.32 3.38; H(l) 5.91 2.45 2.41"}}, "notes": ["In RPBE the reactant lies above the free molecule at this structure, so barriers and rates from that state mean little there."], "run_times": ["a search for a fragment's layers with the learned potential PET-MAD (302 atoms): 15,722 s on 16 vCPUs (Intel Xeon).", "anneals by molecular dynamics, and relaxations with a learned potential, and not DFT (174 atoms): 101 s on one shared H100.", "relaxations with a learned potential, and not DFT (174 atoms): 2 s on one shared H100.", "rev-vdW-DF2 relaxation of a slab in our DFT code, 5 runs (174 atoms): 283 to 1,190 s each on 16 vCPUs (AMD EPYC, Intel Xeon).", "rev-vdW-DF2 single point on a slab in our DFT code, with a search for lower electronic states, 2 runs (174 atoms): 85 to 682 s each on 16 vCPUs (AMD EPYC, Intel Xeon).", "a search for a fragment's poses with the learned potential PET-MAD (159 atoms): 1,028 s on 16 vCPUs (AMD EPYC).", "a search for a step's saddles with the learned potential PET-MAD, 3 runs (159 to 207 atoms): 1,246 to 7,205 s each on 16 vCPUs (AMD EPYC).", "a search for a fragment's poses among spectators with the learned potential PET-MAD (207 atoms): 1,853 s on 16 vCPUs (Intel Xeon).", "rev-vdW-DF2 search for a saddle and its ends in our DFT code, with the learned potential PET-MAD choosing the steps, 2 runs (207 atoms): 3,455 to 9,502 s each on 16 vCPUs (AMD EPYC, Intel Xeon).", "r²SCAN+rVV10 single point on a slab in our DFT code, with a search for lower electronic states (174 atoms): 469 s on 16 vCPUs (AMD EPYC).", "optB88-vdW single point on a slab in our DFT code, with a search for lower electronic states (174 atoms): 160 s on 16 vCPUs (Intel Xeon).", "RPBE single point on a slab in our DFT code, with a search for lower electronic states (174 atoms): 151 s on 16 vCPUs (Intel Xeon).", "rev-vdW-DF2 single point on a slab in our DFT code, with a search for lower electronic states (207 atoms): 192 s on 32 vCPUs (AMD EPYC).", "r²SCAN+rVV10 single point on a slab in our DFT code, with a search for lower electronic states (207 atoms): 448 s on 32 vCPUs (Intel Xeon).", "optB88-vdW single point on a slab in our DFT code, with a search for lower electronic states (207 atoms): 62 s on 32 vCPUs (AMD EPYC).", "RPBE single point on a slab in our DFT code, with a search for lower electronic states (207 atoms): 62 s on 32 vCPUs (AMD EPYC).", "rev-vdW-DF2 force constants of an adsorbate by finite differences in our DFT code, 6 runs (207 atoms): 1,134 to 3,639 s each on 16 vCPUs (AMD EPYC, Intel Xeon)."]}